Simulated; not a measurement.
{"step": "AlH(CH3)F* → AlHF* + CH3*", "face": "Al₃Ta(110)", "about": "Part of a network of reactions for the thermal atomic layer deposition of Al3Ta on itself. The slab was cut from the crystal at rev-vdW-DF2's lattice (a = 3.846, c = 8.550 Å), and is 8.1 Å thick, with its lowest 57% of atoms held and Al outermost. In rev-vdW-DF2 it had the lowest surface energy of 23 endings of 9 low-index faces that aren't polar, each in its smallest cell, at chemical potentials midway between those of the film's equilibria with its two neighbouring solids. In rev-vdW-DF2's tests of this slab with Cl, CO and an adatom, a finer k-mesh than the energies' moved an energy of adsorption by up to 0.01 eV (0.7%), a wider cell (where the site was the same) by 0.01 eV (0.6%), and more held layers by 0.04 eV (2.3%), where the percentages are of those energies' mean size.", "method": "Plane-wave PAW DFT in our DFT code. rev-vdW-DF2 made the structures and vibrations, from starts that learned potentials proposed, and r²SCAN+rVV10, optB88-vdW and RPBE are single points on those structures. optB88-vdW is close kin to rev-vdW-DF2, so their agreement shows little, and RPBE has no dispersion, so it binds large fragments too weakly. A star marks what is adsorbed. Each fragment is alone in its cell on a clean face, where a film that grows is crowded and rough. Energies are electronic, with no zero-point energy unless they say so. The slab is Al66Ta18, with its lowest 48 atoms held, in a cell of 1.40 nm² by 25 Å, with a dipole correction. Its k-mesh is 2×2 shifted for structures and 3×3 for energies, which are extrapolated from a Gaussian smearing of 0.2 eV. Each energy had a search for lower electronic states. rev-vdW-DF2's also tested for a magnet, and the other methods have spin only where it found one. Wavenumbers are with the slab held still, so by the reduced mass the stretch of a bond to one of its atoms is too low, by up to about half where that atom is much the lighter. Reactants and products are each at their lowest found, and apart, from runs that aren't among those timed here. Free molecules and solids were relaxed in rev-vdW-DF2 too, in cells and meshes of their own, and each method has one cutoff for them and the slab. Atoms count as bonded within 1.22 times the sum of their covalent radii plus 0.1 Å, and hollows of different stacking aren't told apart.", "search": "The learned potential PET-MAD began 18 scans and 40 guesses with the bonds half made, and refined the lowest, which it also tried at 24 other places. Another learned potential climbed from 32 copies of the lowest tops. DFT tried 1 of the lowest paths, and a lower one may exist. Moves between sites and conformers are taken to be faster than the step. One calculator jumped between all these structures, which is the likely cause of any warning on its trajectory's energy.", "known_errors": ["Against 15 barriers of small molecules on Ru, Rh, Ir and NiAl, derived from measurements (three are those of functionals that match molecular beams, one of them RPBE), the mean absolute error was 0.41 eV (46% of the mean size) in rev-vdW-DF2, 0.50 (55%) in r²SCAN+rVV10, 0.35 (39%) in optB88-vdW and 0.16 (18%) in RPBE. On average rev-vdW-DF2 put the 7 from the gas 0.56 eV (77%) too low, the 5 splittings on the surface 0.29 eV (31%) too low and the 3 recombinations 0.28 eV (22%) too high. In rev-vdW-DF2, 29 differences between them of over 0.2 eV (0.87 on average) were 58% off, and 86% had the right sign. So rev-vdW-DF2 missed our pass mark (0.2 eV and 25%, with differences under 50% off and 85% right in sign). RPBE met it. Trends between faces are barely tested. No measured case had a halogen, a precursor or a large ligand, or was on Mo or a silicide.", "In all 26 whole reactions that were checked against tabulated enthalpies (of metal halides, carbonyls and RuO₄), all four methods put the way from the gaseous precursor to the film too far uphill, by a mean 1.6 to 1.9 eV a molecule (47% to 57% of the mean size). Their spread doesn't show this error, and how it's shared among the steps is unknown.", "A random 162 steps were searched again on PET-MAD alone, about three times as hard and from another seed. In rev-vdW-DF2 its top was over 0.1 eV lower (about 14% of a typical barrier) in 24, and that much higher in 11. Only 10 of the lower ones were converged saddles that lead to the products, and those were at most 0.5 eV lower.", "As a test of the program alone, VASP made r²SCAN+rVV10 single points on the same structures for 1099 steps of smaller fragments without spin. Its barriers differed from our DFT code's by a mean 0.004 eV (0.6% of their mean size), and by at most 0.03."], "outcome": "The top is a saddle that was converged on DFT's forces, with a negative curvature along its mode. DFT relaxations from its two sides gave the structures before and after it. Those could stop at 0.05 eV/Å, so either may be a shelf and no true minimum.", "top_above_the_reactants_eV": {"rev-vdW-DF2": 0.87, "r²SCAN+rVV10": 0.98, "optB88-vdW": 0.9, "RPBE": 0.94, "range": "0.11 eV, 12% of their mean size (0.11 eV without RPBE)"}, "top_above_the_free_molecule_eV": {"rev-vdW-DF2": -1.15, "r²SCAN+rVV10": -1.34, "optB88-vdW": -1.1, "RPBE": -0.51, "range": "0.83 eV, 81% of their mean size (0.24 eV without RPBE)", "signs": "agree"}, "reaction_energy_eV": {"rev-vdW-DF2": 0.76, "r²SCAN+rVV10": 0.92, "optB88-vdW": 0.75, "RPBE": 0.75, "range": "0.17 eV, 21% of their mean size (0.17 eV without RPBE)", "signs": "agree"}, "rates": {"about": "By transition-state theory, at kT/h over the highest in free energy of the top and the two sides, with no tunnelling, diffusion or count of equivalent paths. Where two fragments meet, a constant is per site, and is to be multiplied by both coverages. The adsorbate's atoms vibrate harmonically on a rigid slab, with imaginary modes and those under 50 cm⁻¹ raised to that, which understates the entropy of what is loosely bound.", "°C": [200, 300, 400], "forward": {"rev-vdW-DF2_zero_point_change_to_the_top_eV": -0.06, "rev-vdW-DF2_prefactor_over_the_top_at_300_°C_per_s": "6.5e+12", "log10_rate_constant_per_s": {"rev-vdW-DF2": [4.1, 5.7, 6.8], "r²SCAN+rVV10": [3.0, 4.7, 6.0], "optB88-vdW": [3.8, 5.4, 6.6], "RPBE": [3.4, 5.1, 6.3], "range": [1.1, 1.0, 0.8], "range_without_RPBE": [1.1, 1.0, 0.8]}}, "backward": {"rev-vdW-DF2_zero_point_change_to_the_top_eV": -0.02, "rev-vdW-DF2_prefactor_over_the_top_at_300_°C_per_s": "9.7e+11", "log10_rate_constant_per_s": {"rev-vdW-DF2": [11.0, 11.1, 11.3], "r²SCAN+rVV10": [11.5, 11.6, 11.6], "optB88-vdW": [10.6, 10.8, 11.0], "RPBE": [10.2, 10.5, 10.7], "range": [1.3, 1.1, 0.9], "range_without_RPBE": [0.9, 0.8, 0.6]}}, "from_the_gas": {"about": "Of an ideal gas that is trapped at every collision, and then either leaves or takes this step, on 15 sites a nm².", "collisions_per_site_and_s_at_10_Pa": [10000.0, 9300.0, 8600.0], "log10_chance_per_collision": {"rev-vdW-DF2": [0.0, 0.0, 0.0], "r²SCAN+rVV10": [0.0, 0.0, 0.0], "optB88-vdW": [0.0, 0.0, 0.0], "RPBE": [-0.2, -0.8, -1.3], "range": [0.2, 0.8, 1.3], "range_without_RPBE": [0.0, 0.0, 0.0]}}}, "in_rev-vdW-DF2": {"apart": {"AlH(CH3)F*": "Al to 2 Al and 1 Ta; F to 1 Al; H to 1 Al", "AlHF*": "Al to 4 Al and 1 Ta; F to 1 Al", "CH3*": "C to 1 Al"}, "along_the_path": {"before": {"eV_against_the_top_on_the_structures_mesh": -0.43, "parting_Al1–C2_Å": 2.15, "bonded": "Al to 2 Al and 1 Ta; C to 1 Al; H to 1 Al"}, "top": {"eV_against_the_top_on_the_structures_mesh": 0.0, "parting_Al1–C2_Å": 3.01, "bonded": "Al to 3 Al and 1 Ta; C to 1 Al; F to 1 Al"}, "after": {"eV_against_the_top_on_the_structures_mesh": -0.19, "parting_Al1–C2_Å": 3.33, "bonded": "Al to 4 Al and 1 Ta; C to 1 Al; F to 1 Al"}}, "at_the_top": {"bonds_to_the_slab_Å": {"Al1–Ta(s)": [2.6], "Al1–Al(s)": [2.61, 2.72, 3.02], "C2–Al(s)": [2.04], "F6–Al(s)": [2.02]}, "own_bonds_Å": {"C2–H3": 1.1, "C2–H4": 1.1, "C2–H5": 1.11, "Al1–F6": 1.8, "Al1–H7": 1.65}, "bader_charge_e": -1.08, "bader_charges_e": {"Al1": 1.4, "C2": -0.67, "H3": 0.0, "H4": -0.01, "H5": -0.07, "F6": -0.97, "H7": -0.76}, "work_function_eV": {"clean": 4.01, "with_it": 4.08}, "d_band_centre_of_the_bonded_atoms_when_clean_eV": 0.47, "largest_move_of_a_slab_atom_Å": 0.28, "wavenumbers_cm-1": "101i 76 109 113 142 159 233 257 430 457 542 585 606 631 1178 1360 1393 1607 2841 2943 2995", "structure_Å": "Al1 0.00 0.00 1.27; C2 -2.01 1.98 2.31; H3 -1.36 2.74 2.77; H4 -3.05 2.18 2.64; H5 -1.74 1.01 2.79; F6 0.64 -1.55 1.95; H7 0.79 1.25 2.02; Ta(s) -0.59 -0.09 -1.26; Al(s) 0.81 -2.31 0.09; Al(s) -1.98 2.06 0.28; Al(s) 0.84 2.12 0.00"}}, "notes": ["No barrier was sought between the gas and its adsorbed state."], "run_times": ["a search for a fragment's poses with the learned potential PET-MAD (91 atoms): 505 s on 16 vCPUs (Intel Xeon).", "a search for a step's saddles with the learned potential PET-MAD (91 atoms): 1,406 s on 16 vCPUs (Intel Xeon).", "rev-vdW-DF2 search for a saddle and its ends in our DFT code, with the learned potential PET-MAD choosing the steps (91 atoms): 400 s on 16 vCPUs (AMD EPYC).", "rev-vdW-DF2 relaxation of a slab in our DFT code (84 atoms): 35 s on 16 vCPUs (AMD EPYC).", "rev-vdW-DF2 single point on a slab in our DFT code, with a search for lower electronic states, 3 runs (84 to 91 atoms): 18 to 240 s each on 16 vCPUs (AMD EPYC).", "r²SCAN+rVV10 single point on a slab in our DFT code, with a search for lower electronic states, 2 runs (84 to 91 atoms): 126 to 222 s each on 16 vCPUs (AMD EPYC, Intel Xeon).", "optB88-vdW single point on a slab in our DFT code, with a search for lower electronic states, 2 runs (84 to 91 atoms): 29 to 63 s each on 16 vCPUs (AMD EPYC).", "RPBE single point on a slab in our DFT code, with a search for lower electronic states, 2 runs (84 to 91 atoms): 28 to 65 s each on 16 vCPUs (AMD EPYC, Intel Xeon).", "searches for saddles and their ends with a learned potential, and not DFT (91 atoms): 13 s on one shared H100.", "rev-vdW-DF2 force constants of an adsorbate by finite differences in our DFT code, 2 runs (91 atoms): 570 to 780 s each on 16 vCPUs (Intel Xeon)."]}